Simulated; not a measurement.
{"formula": "Ag2InAlTe4", "space_group": "I-4", "property": "Pockels effect", "method": {"name": "r²SCAN perturbation theory for χ⁽²⁾, the Raman tensors and the Born charges, and r²SCAN+rVV10 finite displacements for the vibrations at Γ, in a clamped cell at 0 K and at low optical frequency", "program": "The DFT code, with our own scripts for combining those by Veithen, Gonze and Ghosez's formula", "known_error": "In our tests on three crystals whose gaps in r²SCAN are under 1.5 eV, CdSe's r was 0.9 times the measured one, GaAs's 1.4 times, and CuCl's had the wrong sign."}, "notes": ["r is in Voigt's notation, with x, y and z along a, b and c. Symmetry gives the entries that aren't listed, and all change sign in the inverted crystal.", "Each largest value is over all polarisations of the light and directions of the field. The field's sense, which isn't given, is the one that makes r positive, and its parts' signs follow that.", "A field E changes the refractive index n by −n³rE/2.", "The values leave out spin–orbit coupling.", "The remaining notes are on the crystal's structure and ground state.", "r²SCAN+rVV10 puts Cu's and Ag's filled d levels too high, so such a compound's gap is typically 0.6 to 1.1 eV too narrow, and can close.", "With spin–orbit coupling a gap in r²SCAN+rVV10 is usually too narrow, so it needn't be nearer the real one than the gap without."], "structure": {"cell": {"a": 6.412, "c": 12.382}, "sites": [["Ag", "2a", 0, 0, 0], ["Ag", "2c", 0, 0.5, 0.25], ["In", "2b", 0, 0, 0.5], ["Al", "2d", 0, 0.5, 0.75], ["Te", "8g", 0.2373, 0.2584, 0.8693]], "relaxed_in": "r²SCAN+rVV10", "starting_structure": "a calculated one, made by putting other elements into a structure from the Materials Project or the Crystallography Open Database and relaxing it with the learned potential PET-OMat"}, "values": {"largest_r_pm_per_V": 7.1, "largest_n3r_pm_per_V": 178, "largest_n3r_over_the_permittivity_along_the_field_pm_per_V": 16.6, "of_the_largest_r": {"light_polarised": "at θ = 53° from z and φ = 39° from x", "field": "at θ = 58° from z and φ = 40° from x", "electrons_part_pm_per_V": 6.12, "ions_part_pm_per_V": 0.98, "clamped_permittivity_along_the_field": 10.7, "vibrations_that_give_most": [{"frequency_cm-1": 111, "part_pm_per_V": 0.44, "kinetic_energy": "61% on Ag and 30% on Te"}, {"frequency_cm-1": 131, "part_pm_per_V": 0.29, "kinetic_energy": "63% on Te and 34% on Ag"}, {"frequency_cm-1": 135, "part_pm_per_V": 0.23, "kinetic_energy": "60% on Te and 39% on Ag"}]}, "r_pm_per_V": {"r41": 6.13, "r63": 5.78, "r13": 1.27, "r51": 1.25}, "electrons_parts_pm_per_V": {"r41": 5.13, "r63": 5.14, "r13": 1.35, "r51": 1.35}, "ions_parts_pm_per_V": {"r41": 0.99, "r63": 0.64, "r13": -0.08, "r51": -0.1}, "refractive_indices_for_light_polarised": {"across c": 2.924, "along c": 2.925}}, "ground_state": {"method": "r²SCAN+rVV10", "program": "dft", "energy_above_hull_meV_per_atom": 0, "magnetic_order": "none"}, "notes_on_the_results": {"notes": ["The electrons' response keeps r²SCAN's own gap, which is about 1.1 eV on its k-mesh, though a mesh can miss the band edges. The cell is clamped, as above its acoustic resonances, so the part that a piezoelectric strain adds is left out.", "The product n³r is largest for about the same light and field as r.", "The ratio of n³r to the clamped permittivity along the field is largest for about the same light and field as r."]}, "run_times": {"this_property": ["r²SCAN DFPT Raman tensors and χ⁽²⁾ with their ground state (8 atoms, 4×4×4 k-mesh, 640-point k-mesh for the field's response in a reduced basis): 1.8 h on 16 vCPUs (Intel Xeon).", "r²SCAN+rVV10 finite-difference Γ-point phonons with their ground state (8 atoms, 5×5×5 k-mesh): 3.3 min on 16 vCPUs (AMD EPYC).", "r²SCAN DFPT permittivity and Born charges with their ground state (8 atoms, 5×5×5 k-mesh, 6×6×6 k-mesh for the field's response in a reduced basis): 4.2 min on 16 vCPUs (AMD EPYC).", "Together these used 30 vCPU-hours."]}}